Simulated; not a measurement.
{"formula": "La2Rh2Ga", "space_group": "Cmce", "property": "electron–phonon coupling and superconductivity", "method": {"name": "Harmonic phonons and their coupling to the electrons by linear response in r²SCAN, without spin–orbit coupling, and then the isotropic Eliashberg equations, with an assumed μ* of 0.13, the conventional value (arXiv:cond-mat/9604124), which we take at the phonons' root mean square energy", "program": "dft", "known_error": "In our tests on 39 superconductors it gave 0.3 to 5.5 times the measured transition temperature, and typically 1.3 times, on 20 its λ was typically 1.5 times the value inferred from experiment, and a few metals that hardly superconduct, or don't, got transitions of up to 12 K."}, "notes": ["The mesh of phonons stands for a supercell 12 Å wide. The electrons' smearing of 0.4 eV, with which the phonons were calculated, can hide a weak charge-density wave. For the sums over the Fermi surface, the phonons and their coupling were interpolated onto a much denser mesh.", "Our own script gets the gap at 0 K, which is Δ and not 2Δ, from the isotropic transition by Mitrović's fit, the coherence length from that gap, and the penetration depth from λ and the plasma energy, as means over directions for a crystal without defects."], "caution": "Some of these results are doubtful; see the notes after them.", "values": {"electron_phonon_coupling_lambda": 1.48, "lambda_by_the_element_that_moves": {"La": 0.71, "Rh": 0.55, "Ga": 0.22}, "three_lowest_branches_share_of_lambda_percent": 40, "most_strongly_coupled_share_of_the_zone_that_gives_half_of_lambda_percent": 39, "superconducting_temperature_K": 8.4, "superconducting_temperature_at_other_mu_star_K": {"0.10": 9.6, "0.16": 7.3}, "superconducting_temperature_anisotropic_K": 8.7, "superconducting_temperature_by_mcmillans_formula_K": 7.9, "superconducting_temperature_by_allen_and_dynes_formula_K": 8.8, "superconducting_gap_meV": 1.6, "gap_spread_percent": 42, "london_penetration_depth_nm": 97, "coherence_length_nm": 17, "sommerfeld_coefficient_with_phonon_enhancement_mJ_per_K2_per_mol_of_formula_units": 24, "states_of_both_spins_at_fermi_level_per_eV_per_atom": 0.83, "plasma_energy_eV": 3.2, "root_mean_square_fermi_speed_1e6_m_per_s": 0.32, "coupling_weighted_logarithmic_mean_phonon_energy_meV": 6.6, "coupling_weighted_root_mean_square_phonon_energy_meV": 9.0, "lambda_times_mean_square_phonon_energy_meV2": 120, "phonon_energy_below_which_half_of_lambda_lies_meV": 7.0, "highest_phonon_energy_meV": 30}, "structure": {"cell": {"a": 5.98, "b": 10.151, "c": 7.257}, "sites": [["La", "8f", 0, 0.1613, 0.4086], ["Rh", "8e", 0.25, 0.4014, 0.25], ["Ga", "4a", 0, 0, 0]], "relaxed_in": "r²SCAN", "starting_structure": "a calculated one from the Open Quantum Materials Database"}, "ground_state": {"method": "r²SCAN", "program": "dft", "energy_above_hull_meV_per_atom": 20, "magnetic_order": "none"}, "notes_on_the_results": {"notes": ["The values aren't for the structure given, but for the one to which it relaxes again in r²SCAN, where its volume is 0.1% larger and its cell's proportions change by 3%.", "The anisotropic transition temperature is from equations that let the gap vary over the Fermi surface, and follow the density of states away from the Fermi level. At a quarter of that temperature, the middle 90% of the states at the Fermi level have gaps of 1.22 to 1.88 meV, a spread of 42% of their mean.", "With an eighth of the points on the mesh for the Fermi surface, λ comes out within 1%, and the transition within 0.1 K. The full mesh's density of states is within 3% of the converged one. The phonons' own mesh wasn't refined. At q = (0, 0, 0.5), q = (0, 1, 0.5) and q = (0.5, 0.5, 0) in the reciprocal axes of the cell that is given, where a distortion would double the primitive cell, the phonons are merely interpolated, so an instability there could be missed.", "Its λ is over 1.3, and one so large is often overstated. In our test, three compounds with one got about two to four times the λ that measurements give.", "The remaining notes are on the crystal's structure and ground state.", "Another structure of this formula, one from Alexandria in space group C2/c, lies 18 meV per atom below the crystal."]}, "run_times": {"this_property": ["r²SCAN single point, 2 runs (10 atoms): 8 s (48 k-points) and 29 s (480 k-points) on 4 vCPUs (AMD EPYC).", "r²SCAN relaxation (10 atoms, 180 k-points, 7 steps): 18 s on 16 vCPUs (AMD EPYC).", "r²SCAN DFPT electron–phonon coupling with its ground state, Boltzmann resistivity and Eliashberg equations (10 atoms, 216 k-points, 8-point q-mesh, 4,096-point fine k- and q-mesh): 43 min on 60 vCPUs (Intel Xeon).", "Together these used 43 vCPU-hours."]}}